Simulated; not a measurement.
{"formula": "CsUBr5", "space_group": "C2/c", "property": "refractive index and optical absorption", "method": {"name": "r²SCAN+U by independent particles, moved to HSE06's gap, without excitons, local fields, phonons or spin–orbit coupling", "program": "dft", "known_error": "We have no test on magnets, and in our tests on 54 other crystals with direct gaps over 1.2 eV, it missed the refractive index measured below the gap by 3% on average."}, "notes": ["In a magnet one shift for all transitions is crude, and those within an ion's own shell, which colour many such crystals, are missing. With uranium, spin–orbit coupling could lower the edge by anything from almost nothing to about 1.2 eV, and no value from this spectrum is corrected for that. If p, d or f levels of uranium form a band edge, spin–orbit coupling mixes them, which can brighten a weak or forbidden transition, though not one that parity forbids, and can shrink the spread between polarisations. r²SCAN+U misplaces the f levels of uranium, so the transitions from or to them are unreliable.", "Spin–orbit coupling, which is left out, splits a partly filled f shell, and may change the gap and this spectrum markedly.", "The onsets share the error of HSE06's gap. We have no test on such magnets, and in our tests on four magnetic dioxides of actinides HSE06 missed the measured gap by 0.3 eV on average.", "Coordinates of k are in the reciprocal axes of the conventional cell.", "The remaining notes are on the crystal's structure and ground state.", "The ground state's moments on uranium are the spins alone, without the orbital moments that spin–orbit coupling brings. The real moments on uranium, and their order, may be quite different, or they may vanish.", "In our tests on UO₂, CeO₂ and CeF₃, the gap in r²SCAN+U was about 1 to 3 eV too narrow (against the measured gaps in Chen and Kaltsoyannis, J. Phys. Chem. C 126, 11426, 2022; Lukens et al., Chemical Science, 2023; and Itoh et al., Journal of Luminescence, 2009).", "With spin–orbit coupling a gap in r²SCAN+U is usually too narrow, so it needn't be nearer the real one than the gap without.", "r²SCAN+U can choose the wrong magnetic order, or give one to a crystal that really has none."], "caution": "The crystal's structure or ground state is in some doubt; see the notes after the results.", "values": {"refractive_index_at_long_wavelengths": 1.79, "electronic_permittivity": 3.19, "refractive_index_at_589_nm": 1.83, "refractive_index_at_589_nm_by_polarisation": {"at 12° from c": 1.78, "at 37° from a": 1.85, "along b": 1.86}, "birefringence_at_long_wavelengths": 0.066, "birefringence_at_589_nm": 0.077, "abbe_number": 23, "onset_of_direct_absorption_at_1_per_μm_eV": 3.75, "onset_above_band_gap_eV": 0.57, "onset_of_direct_absorption_at_10_per_μm_eV": 4.05, "direct_absorption_at_589_nm_per_μm": 0, "efficiency_of_an_ideal_solar_cell_0.5_μm_thick_by_direct_absorption_percent": 0.6}, "structure": {"cell": {"a": 13.325, "b": 7.971, "c": 11.728, "beta": 114.38}, "sites": [["Cs", "4e", 0, 0.5012, 0.25], ["U", "4a", 0, 0, 0], ["Br", "4e", 0, 0.0264, 0.25], ["Br", "8f", 0.1301, 0.2821, 0.0528], ["Br", "8f", 0.1779, 0.2057, 0.603]], "relaxed_in": "r²SCAN+U (U = 1 eV on uranium)", "starting_structure": "a calculated one from the Alexandria database"}, "ground_state": {"method": "r²SCAN+U", "program": "dft", "energy_above_hull_meV_per_atom": 39, "magnetic_order": "antiferromagnetic", "kind_of_order_is_decided_in_this_method": false}, "notes_on_the_results": {"notes": ["Every transition is moved up by 1.30 eV, which makes the least direct gap 3.22 eV, as in HSE06. The band gap in HSE06 is 3.18 eV, and without phonons nothing is absorbed between the two.", "The transition across r²SCAN+U's least direct gap, at the zone-boundary point k = (0.5, 0.5, −0.5), is forbidden or nearly so: its Kane energy 2|p|²/m is under 0.01 eV. No transition at that point up to 3.0 eV higher has a mean Kane energy of 1 eV.", "Direct absorption that is under 1 per μm, but can still matter in a thick piece, begins at the least direct gap of 3.22 eV.", "Some polarisation reaches 1 per μm at 3.74 eV, and at 4.07 eV all of them do, a spread of 0.33 eV. The first polarisation lies at 41° from a and the last along c, 75° apart.", "Up to 10 eV, the mean ε₂, smoothed by 0.1 eV, has peaks of 0.96 at 4.1 eV, 2.5 at 6.3 eV, 3.8 at 7.2 eV and 3.6 at 9.4 eV.", "Sunlight (AM1.5G) offers 1.1 mA/cm² above the band gap of 3.18 eV, of which a film 500 nm thick on a mirror, with no reflection at its front, absorbs 0.2. With only the radiative loss of a perfect absorber with that gap, a film's efficiency would be 0.6%.", "The remaining notes are on the crystal's structure and ground state.", "The crystal's relaxation moved far from the starting structure.", "The magnetic order is undecided, since the lowest states are too close to rank with confidence.", "The gap depends on the order: in r²SCAN+U and on the same k-points, another state, with a net moment of 2.0 μB per formula unit, has a gap that is 0.10 eV narrower."]}, "run_times": {"this_property": ["HSE06 single point with band energies (14 atoms, 15 k-points, bands at 6 k-points, spin-polarised): 67 min on 16 vCPUs (Intel Xeon).", "HSE06 single point with band energies (14 atoms, 15 k-points, bands at 8 k-points, spin-polarised): 23 min on 32 vCPUs (Intel Xeon).", "PBEsol+U single point, 2 runs (14 atoms, 9 k-points, spin-polarised): 33 s to 2.5 min each on 4 vCPUs (Intel Xeon).", "PBEsol+U search for the lowest filling of the orbitals (14 atoms, 9 k-points, spin-polarised, light settings): 5.5 min on 4 vCPUs (Intel Xeon).", "r²SCAN+U single point with independent-particle optics, 2 runs (14 atoms, 75 k-points, spin-polarised): 3.1 min (1 k-point for the optics, 55 empty bands) and 34 min (119 empty bands, k·p interpolation between the k-points) on 16 vCPUs (Intel Xeon).", "Together these used 41 vCPU-hours."]}}